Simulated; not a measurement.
{"property": "XPS core-level shifts at a defect", "host": "wurtzite BeO", "formula": "BeO", "space_group": "P6_3mc", "defect": "a vacancy of O next to an interstitial H", "symbol": "v_O–H_i(-3)", "charge": -3, "series": ["Core-level shifts of the host's atoms around an interstitial guest next to a vacancy of O in wurtzite BeO"], "method": "Every value is calculated by DFT, and not measured, in the plane-wave PAW program VASP 6.6.1. The cell has 224 sites, on a lattice from r²SCAN in our DFT code, with one mean-value k-point, a cutoff of 410 eV and the PAW files Be_GW, H and O. The start is the lowest state of this charge in an earlier search of many sites, shapes and spins, in r²SCAN and HSE06. Its relaxation is in the meta-GGA r²SCAN, as a closed shell. That state's bonds, charges and core levels are used to choose at most three atoms, within 5.5 Å of the defect. On that structure, r²SCAN, the screened hybrid HSE06 and the GGA PBEsol give each one's binding energy as the difference of two total energies (ΔSCF), without and with a whole core hole. Its electron leaves the cell, the valence electrons relax, and the atoms and the other core electrons are held. The hole has no spin, and there is no spin–orbit coupling. Such an energy holds a constant of the PAW file, so only its shift is given, from a reference in the same supercell. Our own code aligns each cell with the perfect one by its far atoms' core levels, and takes out the potential of a charged defect's images, as Kumagai and Oba's point charges (Phys. Rev. B 89, 195205) in the crystal's calculated static permittivity. Bader charges are from critic2, with the smooth valence density summed in the whole density's basins, so they can differ from all-electron ones. The warm-ups start from neutral atoms' density, which in a charged cell draws a harmless warning from VASP's mixer (BRMIX).", "definitions": "A positive shift is to a higher binding energy. It's that between two peaks of one sample, with one Fermi level, in the limit of few defects. A defect that moves the Fermi level also moves all the peaks together, which isn't counted. A charged defect's own potential is counted, with no screening by free carriers or by a nearby defect of the other sign. The initial-state part is from the Kohn–Sham core level in the ground state, and the screening part is the rest, which is negative where the electrons screen the hole better than at the reference. The final state is the one that an SCF with a closed shell reached, and there are no satellites, widths or intensities. Few atoms lie beside a dilute defect, so a shift doesn't show that its peak could be seen. A small v is a vacancy.", "lab_check": "This method missed its lab check, whose mark was a mean miss of 25%. On 36 shifts of a host's atom with one or two known bonds changed, r²SCAN's mean miss was 0.63 eV, or 56% of the measured shifts' mean size (59% in HSE06 and 52% in PBEsol). Of the 34 that were measured at 0.3 eV or more, it gave 33 the right sign and 1 almost no shift, but it gave the smaller shift of Si–H in silicon the wrong sign. All are lines of O, C, Si, Ge or As, so no metal's line was checked, and none was measured at a lone defect in a bulk crystal. They are of the same bond at a surface, at an interface or in a film, where its strain, screening and charge differ. Our shift was too large in 13 of the 14 where our defect was charged (mostly O–H), and too small in 15 of the 22 where it was neutral. On 6 shifts between two forms of a guest, mostly in heavily doped or implanted samples, r²SCAN's mean miss was 2.55 eV (89%), with every sign right. Most of that miss is from two shifts in SiO₂ between forms of opposite charge, which it made about 2.5 times too large.", "known_error": "In our tests in r²SCAN, a cell about twice as large moved 35 shifts at 16 charged defects by a mean 0.02 eV (1.5% of their mean size) and at most 0.08, and 12 shifts at 6 neutral ones by a mean 0.04 eV (6%) and at most 0.15, at a deep defect in silicon. A cutoff of 600 eV with harder PAW files for the light elements moved 20 shifts by a mean 0.01 eV (0.7%). Like atoms' core levels in the perfect cells differ by up to 0.04 eV, and mostly by under 0.01, so a shift of under 0.1 eV means little. Searching 61 defects again, with three times the random moves, found a lower state at 7 of their 183 stable charges (4%).", "notes": ["H has no core level.", "For Be 1s, r²SCAN's initial-state shifts are rough, and so are its screening parts. The whole shifts aren't affected."], "lines": [{"line": "Be 1s", "atom": "Be2", "which": "the Be whose bonds the defect changes most, or one of several such, which is on or near a site of its own, 1.3 Å from the nearest part of the defect", "neighbours_in_r²SCAN": "1 H at 1.33 Å, 1 O at 1.80 Å and 4 Be at 1.89 to 2.04 Å", "against": "the line of Be in the perfect crystal", "shift_eV": {"r²SCAN": -5.74, "HSE06": -5.66, "PBEsol": -5.38}, "agreement_between_methods": "The three methods agree on the sign. They span 0.36 eV, or 6% of their mean size.", "alignment_and_images_included_in_r²SCAN_eV": -1.44, "reference_sites_in_r²SCAN": [{"neighbours": "4 O at 1.64 to 1.65 Å", "Bader_charge_e": 1.72}]}, {"line": "O 1s", "atom": "O6", "which": "the O whose bonds the defect changes most, or one of several such, which is on or near a site of its own, 2.1 Å from the nearest part of the defect", "neighbours_in_r²SCAN": "3 Be at 1.52 to 1.57 Å", "against": "the line of O in the perfect crystal", "shift_eV": {"r²SCAN": -3.37, "HSE06": -3.39, "PBEsol": -3.31}, "agreement_between_methods": "The three methods agree on the sign. They span 0.08 eV, or 2% of their mean size.", "parts_in_r²SCAN_eV": {"initial_state": -3.3, "screening": -0.07}, "alignment_and_images_included_in_r²SCAN_eV": -1.42, "reference_sites_in_r²SCAN": [{"neighbours": "4 Be at 1.64 to 1.65 Å", "Bader_charge_e": -1.72}]}], "structure_in_r²SCAN": {"shape": "One H lies between the sites, with 2 Be at 1.33 to 1.43 Å. Of the host's other atoms, these have drawn together: Be–Be from 2.68 to 2.03 Å, O–Be from 2.72 to 1.69 Å, Be–Be from 2.68 to 2.15 Å, Be–Be from 2.69 to 1.89 Å and Be–Be from 2.68 to 2.11 Å, and 2 more pairs. Of the host's other atoms, these have drawn apart: O–Be from 1.65 to 2.58 Å, O–Be from 1.64 to 2.50 Å, Be–O from 1.65 to 2.52 Å and Be–O from 1.65 to 2.38 Å.", "largest_force_eV_per_Å": 0.03, "triplet_above_the_closed_shell_at_this_structure_and_k_point_eV": 2.37, "nearest_and_most_shifted_atoms": {"columns": "atom, x, y and z (Å from the defect's middle), and initial-state shift (eV; Be 1s and O 1s) from its own site in the perfect crystal, or for one of the defect's own atoms from its reference", "rows": ["H1 0.000 0.000 0.000 –", "Be3 -1.073 0.803 -0.492 -1.96", "Be4 -1.158 -0.480 1.233 -2.64", "Be5 1.463 1.085 -0.334 -1.85", "O6 1.811 -0.312 -0.961 -3.30", "O7 -1.210 1.163 1.412 -2.44", "O8 0.170 -1.220 1.816 -2.37", "O9 0.219 2.007 -0.892 -2.18", "O10 1.513 1.147 1.355 -1.55", "Be11 1.526 -0.394 1.888 -1.60", "Be12 0.125 1.877 1.876 -1.62", "Be13 -1.109 -0.341 -2.490 -2.65", "O14 0.108 -2.665 -0.856 -1.57", "Be15 -2.530 -1.207 -0.196 -2.55", "Be16 1.538 -0.389 -2.479 -1.92", "O17 -1.228 -0.397 3.749 -2.86"]}, "primitive_cell_Å": ["2.6907 0.0000 0.0000", "-1.3454 2.3303 0.0000", "0.0000 0.0000 4.3706"], "supercell_matrix": [[-3, -5, 1], [-5, -3, -1], [4, 1, -2]], "nearest_image_Å": 12.5}, "run_times": ["r²SCAN relaxation in VASP, with core levels and a triplet's single point (224 atoms): 947 s on 16 vCPUs (AMD EPYC).", "r²SCAN relaxation of the perfect cell in VASP, with core levels (224 atoms): 248 s on 16 vCPUs (AMD EPYC).", "r²SCAN single point in VASP, and its Bader charges in critic2, 2 runs (224 atoms): 182 to 473 s each on 16 vCPUs (AMD EPYC).", "r²SCAN single points without a core hole and with each, in VASP, from a semilocal warm-up, 3 runs (224 atoms): 400 to 539 s each on 16 vCPUs (AMD EPYC).", "HSE06 single point without a core hole, in VASP, from a semilocal warm-up, 2 runs (224 atoms): 723 to 876 s each on 16 vCPUs (Intel Xeon).", "HSE06 single point with a core hole, in VASP, from a semilocal warm-up, 4 runs (224 atoms): 625 to 1,023 s each on 16 vCPUs (AMD EPYC, Intel Xeon).", "PBEsol single points without a core hole and with each, in VASP, from a semilocal warm-up, 3 runs (224 atoms): 211 to 256 s each on 16 vCPUs (AMD EPYC, Intel Xeon).", "PBEsol single point without a core hole, in VASP, from a semilocal warm-up (224 atoms): 63 s on 16 vCPUs (AMD EPYC)."]}